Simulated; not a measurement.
{"formula": "Co2TiSn", "space_group": "Fm-3m", "property": "a structure, formation energy and energy above competing phases from up to four learned potentials", "method": {"name": "a look by learned potentials, starting from the crystal as relaxed in r²SCAN", "program": "UPET 0.3.1; MACE 0.3.16; ASE 3.30", "run_in": "the learned potential PET-OMATPES", "as_run": ["Learned potentials relaxed the crystal again, with its symmetry kept, so the structure and all values here come from their relaxations and not from DFT's. They give no moments and no gap. This is PET-OMATPES's structure."], "in_general": "Up to four learned potentials, and not DFT, relax the crystal, its elements and its likeliest competing phases: PET-MAD 1.6 and PET-OMATPES, which learned r²SCAN, and PET-OMat and MACE-MPA-0, which learned PBE. The first that suits it gives the values. None has dispersion or tells magnetic orders apart. For nine in ten dense, nonmagnetic crystals, volume was within 1% of r²SCAN's, and energy above competing phases within 25 meV per atom. ASE relaxes each structure, and our own scripts compare their energies. A gas is taken as a solid, with a fixed correction to r²SCAN's gas in the potentials that learned that functional.", "caveats": ["In our tests against r²SCAN, PET-OMATPES's formation energies were typically 0.1 eV too low for each Co (with a scatter of 0.1)."]}, "notes": ["potential | learned from | space group | volume (Å³ per atom) | formation energy (eV per atom) | height above the lowest mixture (meV per atom)", "In our tests against r²SCAN, PET-OMATPES's formation energies were typically 0.1 eV too low for each Co (with a scatter of 0.1).", "Fixed settings of the potentials' relaxations of a crystal and its competing phases, unless a run says otherwise: BFGS moves the atoms and the cell together, in steps of up to 0.15 Å, until the forces are under 0.003 eV/Å or ten energies in a row lie within 0.04 meV per atom. It stops after 300 steps, or fewer in a cell of over 20 atoms, and has then settled only if its energy moved by under 2 meV per atom in the last fifth of those steps."], "caution": "Some of these results are doubtful; see the notes after them.", "structure": {"cell": {"a": 6.056}, "sites": [["Co", "8c", 0.25, 0.25, 0.25], ["Ti", "4a", 0, 0, 0], ["Sn", "4b", 0.5, 0.5, 0.5]], "relaxed_in": "r²SCAN", "starting_structure": "a measured one from the Crystallography Open Database"}, "values": {"volume_in_a_learned_potential_at_its_own_relaxed_structure_in_Å³_per_atom": 13.9, "formation_energy_in_a_learned_potential_at_its_own_relaxed_structures_in_eV_per_atom": -0.391, "energy_above_competing_phases_in_a_learned_potential_at_its_own_relaxed_structures_in_meV_per_atom": -69}, "notes_on_the_results": {"notes": ["Learned potentials relaxed the crystal again, with its symmetry kept, so the structure and all values here come from their relaxations and not from DFT's. They give no moments and no gap. This is PET-OMATPES's structure.", "Relaxed Co₂TiSn: space group Fm-3m, 4 atoms in the primitive cell, 13.90 Å³ per atom, 8.49 g/cm³", "{\"group\": \"Fm-3m\", \"cell\": {\"a\": 6.059}, \"sites\": [[\"Co\", \"8c\", 0.25, 0.25, 0.25], [\"Ti\", \"4a\", 0, 0, 0], [\"Sn\", \"4b\", 0.5, 0.5, 0.5]]}", "Neighbours: Co has 4 Ti at 2.62 Å, 4 Sn at 2.62 Å and 6 Co at 3.03 Å. Ti has 8 Co at 2.62 Å and 6 Sn at 3.03 Å. Sn has 8 Co at 2.62 Å and 6 Ti at 3.03 Å.", "PET-OMATPES | r²SCAN | Fm-3m | 13.90 | −0.391 | −69", "PET-OMat | PBE | Fm-3m | 14.07 | −0.382 | −28", "MACE-MPA-0 | PBE | Fm-3m | 13.88 | −0.365 | −4", "Each potential's energies are on its own scale. It relaxed the elements too, and the listed phases that were likeliest to compete: 3 compounds of other formulas. In PET-OMATPES the energy above these competing phases is −69 meV per atom, which is the height above the mixture.", "PET-MAD is left out, since it learned from calculations without spin. Given the above, the following numbers count as no result, and can be far off. PET-MAD gave a volume of 13.55 Å³ per atom, a formation energy of −0.470 eV per atom and a height of −3 meV per atom above the lowest mixture.", "In each potential, the lowest mixture is 88% Ti₂Co₃Sn₂ (from the Materials Project, space group R3m) and 12% elemental Co (space group P6_3/mmc), by atoms.", "Relaxing the crystal took 3 steps in PET-OMATPES (from PET-OMat's result), 2 steps in PET-OMat and 0 steps in MACE-MPA-0."]}, "run_times": {"this_calculation": ["The learned potentials MACE-MPA-0, PET-MAD, PET-OMat and PET-OMATPES, relaxation in each, 9 runs: from 15 s to 41 s (both of those: 2 atoms) on 4 vCPUs (AMD EPYC), summing to 3.6 min."]}}